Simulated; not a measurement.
{"formula": "Zr2Co3Sn", "space_group": "P6_3/mmc", "property": "plasma frequency and Fermi velocity", "method": {"name": "r²SCAN", "program": "The DFT code and BoltzTraP2 26.3.1", "known_error": "In our tests on 28 metals, its plasma frequencies missed the measured ones by 13% in the median and were mostly too high, most of all in the magnets Fe and FeSn, at 1.7 and 2.6 times the measured."}, "notes": ["BoltzTraP2 interpolated the bands from 1440 irreducible k-points. The sums over the Fermi surface are at 300 K, without spin–orbit coupling. The plasma frequency is Drude's, unscreened. All electrons are taken to have one mean free path λ, which isn't calculated. Correlations that make electrons heavier are left out.", "These are the figures of the magnetic order that is given, and can change much with that order.", "The remaining notes are on the crystal's structure and ground state.", "r²SCAN puts the magnetic metals Cr, Fe and Co too low in energy beside many of their compounds, so one that has been made can seem unstable, most of all where that element is among its competing phases.", "r²SCAN can give a metal moments that are too large, or that the real one lacks, and can choose the wrong order."], "values": {"plasma_frequency_eV": 1.46, "rms_fermi_velocity_1e5_m_per_s": 1.71, "resistivity_times_mean_free_path_1e-16_ohm_m2": 42.0, "lowest_plasma_frequency_eV": 1.44, "highest_plasma_frequency_eV": 1.48, "resistivity_times_mean_free_path_along_best_axis_1e-16_ohm_m2": 40.2, "resistivity_times_mean_free_path_along_worst_axis_1e-16_ohm_m2": 45.9}, "structure": {"cell": {"a": 5.191, "c": 8.258}, "sites": [["Zr", "4f", "1/3", "2/3", 0.0678], ["Co", "6h", 0.8169, 0.6338, 0.25], ["Sn", "2a", 0, 0, 0]], "relaxed_in": "r²SCAN", "starting_structure": "a guess, made by putting other elements into a known structure and scaling its cell"}, "ground_state": {"method": "r²SCAN", "program": "dft", "energy_above_hull_meV_per_atom": 117, "magnetic_order": "antiferromagnetic"}, "notes_on_the_results": {"notes": ["The plasma frequency is 1.44 eV in the ab plane and 1.48 along c, with a root mean square of 1.46. On their own k-mesh, these sums have 0.45 states per eV and atom at the Fermi level.", "The resistivity times λ is 40.2 × 10⁻¹⁶ Ω m² in the ab plane and 45.9 along c, with a harmonic mean of 42.0."]}, "run_times": {"this_property": ["r²SCAN single point with band energies, 12 runs (12 atoms, 600 k-points, spin-polarised): from 23 s (bands at 48 k-points) to 1.7 min (bands at 222 k-points) on 16 vCPUs, summing to 12 min.", "BoltzTraP2, band interpolation and Boltzmann transport, 5 runs (12 atoms, 16 bands): from 4 s (48 irreducible k-points) to 25 s (1,440 irreducible k-points) on 4 vCPUs (AMD EPYC), summing to 47 s.", "Together these used 3.4 vCPU-hours."]}}